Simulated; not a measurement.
{"series": "Adatoms on Zn(0001)", "what_changes": "the adatom", "about": "These values are gathered from the members' own records, and the series may have further members that aren't given here. A pair of members is compared in the methods that have both. The methods disagree on it if two put it in opposite orders, each by more than any stated margin, and it's otherwise too close to tell if one is within that margin. Signs are counted likewise. A percentage is null where the mean size is within the margin. Agreement between methods doesn't show that they're right.", "quantities": [{"quantity": "barrier for hopping, in the easiest direction, in eV", "methods_and_checks": ["Plane-wave PAW in the DFT code. Sites and paths were searched on a learned potential that was corrected to each member's first method, and were converged in every semilocal one, while any hybrid's values are single points. A barrier for hopping is the highest saddle on the lowest route that was found from the adatom's lowest site to a copy of it, less that site's energy. On flat faces, mostly of metals, r²SCAN+rVV10's barriers have a median error of 26% against 87 measurements, which misses our mark of 20%."], "members": [{"member": "H", "r²SCAN+rVV10": 0.103, "PBEsol": 0.072, "RPBE": 0.139}, {"member": "B", "note": "Its own record lists a doubt, and the adatom is only metastable on the surface. A rearranged structure has an adsorption energy of -3.34 eV in r²SCAN+rVV10.", "r²SCAN+rVV10": 0.288, "PBEsol": 0.332, "RPBE": 0.396}, {"member": "C", "note": "Its own record lists a doubt.", "r²SCAN+rVV10": 0.442, "PBEsol": 0.475, "RPBE": 0.457}, {"member": "N", "r²SCAN+rVV10": 0.546, "PBEsol": 0.545, "RPBE": 0.57}, {"member": "O", "r²SCAN+rVV10": 0.727, "PBEsol": 0.645, "RPBE": 0.622}, {"member": "F", "r²SCAN+rVV10": 0.068, "PBEsol": 0.054, "RPBE": 0.091}, {"member": "Na", "note": "Its own record lists a doubt.", "r²SCAN+rVV10": 0.003, "PBEsol": 0.002, "RPBE": 0.0}, {"member": "Mg", "r²SCAN+rVV10": 0.012, "PBEsol": 0.01, "RPBE": 0.007}, {"member": "Al", "note": "Its own record lists a doubt.", "r²SCAN+rVV10": 0.035, "PBEsol": 0.033, "RPBE": 0.019}, {"member": "Si", "r²SCAN+rVV10": 0.151, "PBEsol": 0.144, "RPBE": 0.119}, {"member": "P", "r²SCAN+rVV10": 0.287, "PBEsol": 0.251, "RPBE": 0.343}, {"member": "S", "r²SCAN+rVV10": 0.388, "PBEsol": 0.351, "RPBE": 0.304}, {"member": "Cl", "r²SCAN+rVV10": 0.053, "PBEsol": 0.063, "RPBE": 0.068}, {"member": "Ti", "note": "Its own record lists a doubt.", "r²SCAN+rVV10": 0.249, "PBEsol": 0.645, "RPBE": 0.612}, {"member": "V", "r²SCAN+rVV10": 0.141, "PBEsol": 0.256, "RPBE": 0.378}, {"member": "Cr", "r²SCAN+rVV10": 0.004, "PBEsol": 0.018, "RPBE": 0.016}, {"member": "Mn", "note": "Its own record lists a doubt.", "r²SCAN+rVV10": 0.014, "PBEsol": 0.068, "RPBE": 0.112}, {"member": "Fe", "r²SCAN+rVV10": 0.051, "PBEsol": 0.155, "RPBE": 0.15}, {"member": "Co", "note": "Its own record lists a doubt, and the adatom is only metastable on the surface.", "r²SCAN+rVV10": 0.057, "PBEsol": 0.222, "RPBE": 0.27}, {"member": "Ni", "note": "Its own record lists a doubt.", "r²SCAN+rVV10": 0.028, "PBEsol": 0.009, "RPBE": 0.107}, {"member": "Cu", "note": "Its own record lists a doubt.", "r²SCAN+rVV10": 0.024, "PBEsol": 0.032, "RPBE": 0.059}, {"member": "Zn", "r²SCAN+rVV10": 0.009, "PBEsol": 0.013, "RPBE": 0.018}, {"member": "Ga", "r²SCAN+rVV10": 0.02, "PBEsol": 0.016, "RPBE": 0.02}, {"member": "Ge", "r²SCAN+rVV10": 0.115, "PBEsol": 0.109, "RPBE": 0.082}, {"member": "Y", "r²SCAN+rVV10": 0.536, "PBEsol": 0.545, "RPBE": 0.607}, {"member": "Zr", "r²SCAN+rVV10": 0.877, "PBEsol": 0.967, "RPBE": 0.885}, {"member": "Nb", "r²SCAN+rVV10": 0.778, "PBEsol": 1.072, "RPBE": 0.995}, {"member": "Mo", "note": "Its own record lists a doubt.", "r²SCAN+rVV10": 0.502, "PBEsol": 0.924, "RPBE": 0.828}, {"member": "Ru", "note": "Its own record lists a doubt.", "r²SCAN+rVV10": 0.676, "PBEsol": 0.803, "RPBE": 0.917}, {"member": "Rh", "note": "Its own record lists a doubt.", "r²SCAN+rVV10": 0.399, "PBEsol": 0.377, "RPBE": 0.476}, {"member": "Pd", "r²SCAN+rVV10": 0.062, "PBEsol": 0.049, "RPBE": 0.017}, {"member": "Ag", "r²SCAN+rVV10": 0.048, "PBEsol": 0.055, "RPBE": 0.068}, {"member": "In", "r²SCAN+rVV10": 0.013, "PBEsol": 0.012, "RPBE": 0.013}, {"member": "Sn", "r²SCAN+rVV10": 0.071, "PBEsol": 0.066, "RPBE": 0.045}, {"member": "Sb", "r²SCAN+rVV10": 0.128, "PBEsol": 0.118, "RPBE": 0.166}, {"member": "Hf", "r²SCAN+rVV10": 0.846, "PBEsol": 0.821, "RPBE": 0.88}, {"member": "Ta", "r²SCAN+rVV10": 0.945, "PBEsol": 1.094, "RPBE": 1.067}, {"member": "W", "r²SCAN+rVV10": 0.867, "PBEsol": 1.09, "RPBE": 1.026}, {"member": "Re", "note": "Its own record lists a doubt.", "r²SCAN+rVV10": 0.861, "PBEsol": 1.161, "RPBE": 1.063}, {"member": "Os", "note": "Its own record lists a doubt.", "r²SCAN+rVV10": 1.114, "PBEsol": 1.105, "RPBE": 1.206}, {"member": "Ir", "note": "Its own record lists a doubt, and the adatom is only metastable on the surface. A rearranged structure has an adsorption energy of -7.59 eV in r²SCAN+rVV10.", "r²SCAN+rVV10": 0.78, "PBEsol": 0.669, "RPBE": 0.76}, {"member": "Pt", "note": "Its own record lists a doubt, and the adatom is only metastable on the surface. A rearranged structure has an adsorption energy of -6.68 eV in r²SCAN+rVV10.", "r²SCAN+rVV10": 0.016, "PBEsol": 0.027, "RPBE": 0.166}, {"member": "Au", "r²SCAN+rVV10": 0.118, "PBEsol": 0.101, "RPBE": 0.114}, {"member": "Pb", "r²SCAN+rVV10": 0.041, "PBEsol": 0.041, "RPBE": 0.023}, {"member": "Bi", "r²SCAN+rVV10": 0.105, "PBEsol": 0.1, "RPBE": 0.106}], "agreement": {"margin": 0.02, "all methods": {"on_each_member's_sign": {"agree": 34, "disagree": 0, "too_close_to_tell": 11}, "on_each_pair's_order": {"agree": 777, "disagree": 71, "too_close_to_tell": 142}}, "PBEsol against r²SCAN+rVV10": {"on_each_member's_sign": {"agree": 36, "disagree": 0, "too_close_to_tell": 9}, "on_each_pair's_order": {"agree": 833, "disagree": 32, "too_close_to_tell": 125}, "mean_difference": 0.0471, "mean_absolute_difference_as_percent_of_the_mean_size": 22.3, "mean_absolute_difference_in_changes_between_members_as_percent_of_their_mean_size": 30.6}, "RPBE against r²SCAN+rVV10": {"on_each_member's_sign": {"agree": 35, "disagree": 0, "too_close_to_tell": 10}, "on_each_pair's_order": {"agree": 793, "disagree": 56, "too_close_to_tell": 141}, "mean_difference": 0.062, "mean_absolute_difference_as_percent_of_the_mean_size": 26.3, "mean_absolute_difference_in_changes_between_members_as_percent_of_their_mean_size": 30.8}}}, {"quantity": "adsorption energy, in eV", "methods_and_checks": ["Plane-wave PAW in the DFT code. Sites and paths were searched on a learned potential that was corrected to each member's first method, and were converged in every semilocal one, while any hybrid's values are single points. An adsorption energy is from the clean slab and the free atom, and is negative where the atom binds. Against 26 measured adsorption energies of metal atoms, nearly all on metals, r²SCAN+rVV10's median error is 26% (0.53 eV; always guessing the measured median gives 15%), and it binds too strongly in 21. That misses our mark of 10%."], "members": [{"member": "H", "r²SCAN+rVV10": -1.753, "PBEsol": -1.778, "RPBE": -1.697}, {"member": "B", "note": "Its own record lists a doubt, and the adatom is only metastable on the surface. A rearranged structure has an adsorption energy of -3.34 eV in r²SCAN+rVV10.", "r²SCAN+rVV10": -3.128, "PBEsol": -3.631, "RPBE": -3.125}, {"member": "C", "note": "Its own record lists a doubt.", "r²SCAN+rVV10": -4.289, "PBEsol": -5.0, "RPBE": -4.319}, {"member": "N", "r²SCAN+rVV10": -3.717, "PBEsol": -4.408, "RPBE": -3.76}, {"member": "O", "r²SCAN+rVV10": -5.064, "PBEsol": -5.503, "RPBE": -4.737}, {"member": "F", "r²SCAN+rVV10": -4.09, "PBEsol": -4.366, "RPBE": -3.867}, {"member": "Na", "note": "Its own record lists a doubt.", "r²SCAN+rVV10": -1.205, "PBEsol": -1.127, "RPBE": -0.829}, {"member": "Mg", "r²SCAN+rVV10": -0.744, "PBEsol": -0.72, "RPBE": -0.372}, {"member": "Al", "note": "Its own record lists a doubt.", "r²SCAN+rVV10": -2.149, "PBEsol": -2.268, "RPBE": -1.706}, {"member": "Si", "r²SCAN+rVV10": -3.195, "PBEsol": -3.459, "RPBE": -2.793}, {"member": "P", "r²SCAN+rVV10": -3.254, "PBEsol": -3.584, "RPBE": -3.031}, {"member": "S", "r²SCAN+rVV10": -4.005, "PBEsol": -4.247, "RPBE": -3.592}, {"member": "Cl", "r²SCAN+rVV10": -3.199, "PBEsol": -3.258, "RPBE": -2.875}, {"member": "Ti", "note": "Its own record lists a doubt.", "r²SCAN+rVV10": -2.357, "PBEsol": -3.277, "RPBE": -2.552}, {"member": "V", "r²SCAN+rVV10": -2.035, "PBEsol": -2.628, "RPBE": -2.102}, {"member": "Cr", "r²SCAN+rVV10": -1.393, "PBEsol": -1.541, "RPBE": -1.056}, {"member": "Mn", "note": "Its own record lists a doubt.", "r²SCAN+rVV10": -1.39, "PBEsol": -1.715, "RPBE": -1.141}, {"member": "Fe", "r²SCAN+rVV10": -2.065, "PBEsol": -2.591, "RPBE": -1.779}, {"member": "Co", "note": "Its own record lists a doubt, and the adatom is only metastable on the surface.", "r²SCAN+rVV10": -2.209, "PBEsol": -3.051, "RPBE": -2.038}, {"member": "Ni", "note": "Its own record lists a doubt.", "r²SCAN+rVV10": -2.671, "PBEsol": -3.42, "RPBE": -2.541}, {"member": "Cu", "note": "Its own record lists a doubt.", "r²SCAN+rVV10": -2.235, "PBEsol": -2.3, "RPBE": -1.655}, {"member": "Zn", "r²SCAN+rVV10": -0.494, "PBEsol": -0.457, "RPBE": -0.094}, {"member": "Ga", "r²SCAN+rVV10": -2.001, "PBEsol": -2.102, "RPBE": -1.471}, {"member": "Ge", "r²SCAN+rVV10": -2.92, "PBEsol": -3.146, "RPBE": -2.392}, {"member": "Y", "r²SCAN+rVV10": -3.127, "PBEsol": -3.437, "RPBE": -2.752}, {"member": "Zr", "r²SCAN+rVV10": -3.662, "PBEsol": -4.482, "RPBE": -3.633}, {"member": "Nb", "r²SCAN+rVV10": -3.239, "PBEsol": -4.149, "RPBE": -3.269}, {"member": "Mo", "note": "Its own record lists a doubt.", "r²SCAN+rVV10": -1.998, "PBEsol": -2.995, "RPBE": -2.132}, {"member": "Ru", "note": "Its own record lists a doubt.", "r²SCAN+rVV10": -3.793, "PBEsol": -4.882, "RPBE": -3.75}, {"member": "Rh", "note": "Its own record lists a doubt.", "r²SCAN+rVV10": -4.167, "PBEsol": -5.025, "RPBE": -3.951}, {"member": "Pd", "r²SCAN+rVV10": -3.428, "PBEsol": -3.456, "RPBE": -2.524}, {"member": "Ag", "r²SCAN+rVV10": -1.738, "PBEsol": -1.796, "RPBE": -1.166}, {"member": "In", "r²SCAN+rVV10": -1.925, "PBEsol": -1.961, "RPBE": -1.343}, {"member": "Sn", "r²SCAN+rVV10": -2.59, "PBEsol": -2.774, "RPBE": -2.005}, {"member": "Sb", "r²SCAN+rVV10": -2.314, "PBEsol": -2.61, "RPBE": -1.944}, {"member": "Hf", "r²SCAN+rVV10": -3.7, "PBEsol": -4.152, "RPBE": -3.288}, {"member": "Ta", "r²SCAN+rVV10": -3.907, "PBEsol": -4.621, "RPBE": -3.605}, {"member": "W", "r²SCAN+rVV10": -3.088, "PBEsol": -3.925, "RPBE": -3.041}, {"member": "Re", "note": "Its own record lists a doubt.", "r²SCAN+rVV10": -3.217, "PBEsol": -4.003, "RPBE": -2.908}, {"member": "Os", "note": "Its own record lists a doubt.", "r²SCAN+rVV10": -4.585, "PBEsol": -5.498, "RPBE": -4.351}, {"member": "Ir", "note": "Its own record lists a doubt, and the adatom is only metastable on the surface. A rearranged structure has an adsorption energy of -7.59 eV in r²SCAN+rVV10.", "r²SCAN+rVV10": -5.238, "PBEsol": -5.976, "RPBE": -4.838}, {"member": "Pt", "note": "Its own record lists a doubt, and the adatom is only metastable on the surface. A rearranged structure has an adsorption energy of -6.68 eV in r²SCAN+rVV10.", "r²SCAN+rVV10": -4.708, "PBEsol": -5.029, "RPBE": -4.147}, {"member": "Au", "r²SCAN+rVV10": -2.839, "PBEsol": -2.841, "RPBE": -2.106}, {"member": "Pb", "r²SCAN+rVV10": -2.322, "PBEsol": -2.555, "RPBE": -1.783}, {"member": "Bi", "r²SCAN+rVV10": -1.958, "PBEsol": -2.339, "RPBE": -1.612}], "agreement": {"margin": 0.02, "all methods": {"on_each_member's_sign": {"agree": 45, "disagree": 0}, "on_each_pair's_order": {"agree": 895, "disagree": 76, "too_close_to_tell": 19}}, "PBEsol against r²SCAN+rVV10": {"on_each_member's_sign": {"agree": 45, "disagree": 0}, "on_each_pair's_order": {"agree": 915, "disagree": 57, "too_close_to_tell": 18}, "mean_difference": -0.422, "mean_absolute_difference_as_percent_of_the_mean_size": 14.9, "mean_absolute_difference_in_changes_between_members_as_percent_of_their_mean_size": 30.4}, "RPBE against r²SCAN+rVV10": {"on_each_member's_sign": {"agree": 45, "disagree": 0}, "on_each_pair's_order": {"agree": 913, "disagree": 59, "too_close_to_tell": 18}, "mean_difference": 0.299, "mean_absolute_difference_as_percent_of_the_mean_size": 11.2, "mean_absolute_difference_in_changes_between_members_as_percent_of_their_mean_size": 21.2}}}, {"quantity": "barrier for exchange with a surface atom, in eV", "methods_and_checks": ["Plane-wave PAW in the DFT code. Sites and paths were searched on a learned potential that was corrected to each member's first method, and were converged in every semilocal one, while any hybrid's values are single points. In an exchange the adatom takes a surface atom's place, and that atom becomes the adatom. On flat faces, mostly of metals, r²SCAN+rVV10's barriers have a median error of 26% against 87 measurements, which misses our mark of 20%."], "members": [{"member": "Al", "note": "Its own record lists a doubt.", "RPBE": 0.406}, {"member": "Mn", "note": "Its own record lists a doubt.", "PBEsol": 0.538, "RPBE": 0.484}, {"member": "Fe", "PBEsol": 0.608, "RPBE": 0.505}, {"member": "Co", "note": "Its own record lists a doubt, and the adatom is only metastable on the surface.", "r²SCAN+rVV10": 0.457, "PBEsol": 0.624, "RPBE": 0.489}, {"member": "Ni", "note": "Its own record lists a doubt.", "r²SCAN+rVV10": 0.576, "PBEsol": 0.504, "RPBE": 0.498}, {"member": "Cu", "note": "Its own record lists a doubt.", "r²SCAN+rVV10": 0.456, "PBEsol": 0.429, "RPBE": 0.323}, {"member": "Pt", "note": "Its own record lists a doubt, and the adatom is only metastable on the surface. A rearranged structure has an adsorption energy of -6.68 eV in r²SCAN+rVV10.", "r²SCAN+rVV10": 0.537, "PBEsol": 0.497}, {"member": "Au", "r²SCAN+rVV10": 0.696, "PBEsol": 0.618, "RPBE": 0.569}], "agreement": {"margin": 0.02, "all methods": {"on_each_member's_sign": {"agree": 7, "disagree": 0}, "on_each_pair's_order": {"agree": 9, "disagree": 2, "too_close_to_tell": 8}}, "PBEsol against RPBE": {"on_each_member's_sign": {"agree": 6, "disagree": 0}, "on_each_pair's_order": {"agree": 8, "disagree": 0, "too_close_to_tell": 7}, "mean_difference": 0.0755, "mean_absolute_difference_as_percent_of_the_mean_size": 15.8, "mean_absolute_difference_in_changes_between_members_as_percent_of_their_mean_size": 66.4}, "r²SCAN+rVV10 against RPBE": {"on_each_member's_sign": {"agree": 4, "disagree": 0}, "on_each_pair's_order": {"agree": 4, "disagree": 0, "too_close_to_tell": 2}, "mean_difference": 0.0765, "mean_absolute_difference_as_percent_of_the_mean_size": 19.7, "mean_absolute_difference_in_changes_between_members_as_percent_of_their_mean_size": 72.8}}}]}